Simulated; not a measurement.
{"formula": "YbPS4", "space_group": "I4_1/acd", "property": "electric field gradients and quadrupole couplings", "method": {"name": "r²SCAN", "program": "dft", "known_error": "In our tests on 74 crystals, none a known magnet or with a U, 83 quadrupole couplings lay typically 10% from the measured ones, but small ones can be far off, and in four salts with nearly degenerate d orbitals Fe's Mössbauer splittings were mostly 1.6 to 3 times too large."}, "notes": ["The gradients are for atoms at rest. Vzz is the tensor's principal value of largest size. A coupling is the size of eQVzz/h, for the isotope's tabulated quadrupole moment Q (Stone, IAEA, INDC(NDS)-0833, 2021). A site's number counts its element's sites in the structure's order.", "Spin–orbit coupling is left out, which can move the gradients at and beside Yb. In our tests it moved some heavy elements' by next to nothing, and Bi's in Bi₂Se₃ by over half.", "The remaining notes are on the crystal's structure and ground state.", "r²SCAN binds trivalent Yb too weakly, by about 0.6 eV for each Yb atom beyond its usual error, and divalent YbCl₂ by 0.4, in our tests against measurement. It also puts Yb's filled 4f levels too high, which narrows the gap of a compound of divalent Yb or closes it.", "Beside the open 4f shell of trivalent Ce, Eu or Yb, the gap in r²SCAN usually opens at the 4f levels, and was 4 to 8 times too narrow in our tests on five oxides.", "r²SCAN can choose the wrong magnetic order, or give one to a crystal that really has none."], "caution": "Some of these results are doubtful; see the notes after them.", "structure": {"origin_choice": 2, "cell": {"a": 10.751, "c": 18.925}, "sites": [["Yb", "8a", 0, 0.25, 0.375], ["Yb", "8b", 0, 0.25, 0.125], ["P", "16e", 0.0364, 0, 0.25], ["S", "32g", 0.0672, 0.0064, 0.8398], ["S", "32g", 0.0892, 0.114, 0.0052]], "relaxed_in": "r²SCAN", "starting_structure": "a calculated one from the Materials Project"}, "values": {"sites": {"Yb1": {"Vzz_1e21_V_per_m2": null}, "Yb2": {"Vzz_1e21_V_per_m2": null}, "P": {"Vzz_1e21_V_per_m2": 0.43, "asymmetry": 0.46}, "S1": {"Vzz_1e21_V_per_m2": 15.7, "asymmetry": 0.14, "Vzz_axis": "towards a neighbouring P", "isotope": "33S", "quadrupole_coupling_size_MHz": 26.4, "highest_NQR_line_MHz": 13.2}, "S2": {"Vzz_1e21_V_per_m2": 16.7, "asymmetry": 0.15, "Vzz_axis": "at right angles to c (towards a neighbouring P)", "isotope": "33S", "quadrupole_coupling_size_MHz": 28.0, "highest_NQR_line_MHz": 14.1}}}, "ground_state": {"method": "r²SCAN", "program": "dft", "energy_above_hull_meV_per_atom": 0, "magnetic_order": "antiferromagnetic"}, "notes_on_the_results": {"notes": ["In 10²¹ V/m², Vzz comes out as −6.24 (asymmetry 0.83) at Yb1 and −2.58 (asymmetry 0.98) at Yb2. That isn't given as a value, since the f shell may be partly filled, and this calculation can't be relied on for which of its orbitals are filled.", "By Löwdin's projections, S1's p orbital along the axis of Vzz holds 1.19 electrons, and the two across it 1.67 each on average; S2's p orbital along the axis of Vzz holds 1.18 electrons, and the two across it 1.68 each on average. These counts move charge from anions to cations, so they compare only between sites with like neighbours, and to about 0.03 electron. In our tests such counts followed large changes of a gradient, but not always those of about 10%.", "The gradients are those of the magnetic state, whose order, uneven filling of the orbitals or slight distortion can give a site a gradient or an asymmetry that the structure's symmetry forbids. Where it makes a site's atoms differ, the largest is given. Vzz runs from +16.1 to +16.7 at S2. An NQR line leaves out the hyperfine field of that order, which would split it.", "Where the asymmetry is near 1, Vzz's sign and axis say little.", "The remaining notes are on the crystal's structure and ground state.", "In its magnetic order, a distortion shifts atoms by up to 0.03 Å, which is averaged out in the structure that is given.", "The ground state's band edges weren't searched for again with spin–orbit coupling, so its gap with that may be too wide."]}, "run_times": {"this_property": ["r²SCAN single point with electric field gradients (48 atoms, 128 k-points, spin-polarised): 13 min on 16 vCPUs (AMD EPYC).", "r²SCAN single point (48 atoms, 128 k-points, spin-polarised): 23 min on 16 vCPUs (AMD EPYC).", "Together these used 9.5 vCPU-hours."]}}